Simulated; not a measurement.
{"defect": "Si in place of C (an antisite)", "place": "6.8 Å into the 4H-SiC from interface 2, 4H-SiC(11-20) under nitrided SiO₂", "stack": "nitrided SiO₂ on 4H-SiC(11-20)", "series": ["Si on the C site of 4H-SiC in a stack of nitrided SiO₂ on 4H-SiC(11-20), by its depth at interface 2, 4H-SiC(11-20) under nitrided SiO₂"], "model": "The clean cell has 251 atoms and is 10.7 × 10.1 Å in the plane. It repeats 15 Å of 4H-SiC and 12 Å of amorphous SiO₂, with no vacuum. In the plane the 4H-SiC has r²SCAN's lattice constant (a = 3.078 Å). The film is one small, fully bonded network of about 2.3 g/cm³, which stands in for the glass. Each face has seven Si–O and one C–Si bonds to the film, with six threefold N atoms in place of C. The cell is one of 48 networks that were annealed by switching bonds under a model of springs, with four H atoms on chosen sorts of site. The learned potential PET-MAD relaxed the lowest, and r²SCAN chose among eight for a low energy, a clean gap, a small field in the channel and a usual density. The cell was aged until 47 anneals and pushes with PET-MAD proposed nothing that r²SCAN put 0.01 eV lower. r²SCAN then relaxed its atoms and its period. A real interface has many local structures, and this is only one.", "method": "Plane-wave PAW DFT in our DFT code, with waves that fade out about a cutoff of 510 eV and end at 561, the one k-point (¼, ¼, ¼) and 0.01 eV of Gaussian smearing. The meta-GGA r²SCAN and the screened hybrid HSE06 each relaxed all the atoms, at a fixed lattice. The learned potential PET-MAD, which knows no charge, relaxed 50 starts near this site and proposed 8 forms. Rough neutral single points, and then the relaxed states' orbitals, suggested which charges could be stable with the Fermi level between about -0.2 and 3.4 eV on HSE06's scale below. No charge past ±4 was tried, nor past ±2 in a cell that differs from the clean one only by an O atom or an added H. r²SCAN relaxed the likeliest forms, and some that were built by rule, with the charge +4, +3, +2, +1 or 0. In each charge that it held, it also relaxed any new form among the lowest two that another learned potential found from those forms and 32 or more distortions. That search had two rounds, whose starts and forms are counted together, repeats included. The second had more and other distortions, and handed up to twice as many forms to r²SCAN. HSE06 relaxed the lowest of them and further starts, with the charge +3, +2, +1 or 0. Each charge's lowest state was then solved again, in every functional, with a free spin and a search for lower electronic states. A charge counts only if it stays at the defect. Its periodic images are removed by this study's own solution of Komsa and Pasquarello's model, with a Gaussian charge and a fitted dipole between layers of calculated permittivity, lined up at the far atoms. As a check, HSE06 relaxed each state again in a cell of twice the area, without that search. A layer's band edges are calculated apart, in the same functional on a k-mesh, and lined up by the potential at its inner atoms. They are the bulk material's, and lack a thin layer's confinement, though a monolayer's are those of the lone sheet. A crystal's have r²SCAN's shift from spin–orbit coupling, which nothing else has, and a glass's lie in the tails of its bands. No energy has vibrations or temperature.", "known_errors": "Against 10 measured levels of dangling bonds at Si and SiC under SiO₂, HSE06 was 0.58 eV off on average (28% of the gap). That failed our check, as it did no better between like cases than predicting no change. On Si its +1/0 levels were on average 0.31 eV too low (28%), and its 0/−1 levels 0.13 eV too high (12%). On SiC those of a C adatom over a second-layer C, which may not be the measured centre, were 2.01 eV too high (62%). On the hollow site, which was tried afterwards, its +1/0 level was 0.43 eV too low (13%), and its 0/−1 level 0.92 eV too high (28%). Against 46 measured levels of main-group defects in bulk crystals, placed in the middle of such stacks' channels, HSE06 gave a value for 43, and was 0.13 eV off on average (7% of the gap). That missed our marks, but beat predicting no change between like cases. Against 24 measured levels of transition metals placed likewise, HSE06 was 0.18 eV off on average (13% of the gap). That passed our check. Against 9 measured levels in insulators, which are less surely assigned, HSE06 gave a value for 7, and was 0.54 eV off on average (8% of the insulator's calculated gap), mostly too low. That missed our marks, but beat predicting no change between like cases. Against 36 measured valence offsets at insulators, HSE06 was 0.73 eV off on average (36% of their size), mostly too low. That missed our marks, but beat predicting no change between like cases. HSE06's isotropic hyperfine couplings were a median of 22% from 9 measured ones. That missed our marks, but beat predicting no change between like cases. A 4×4 k-mesh moved r²SCAN's formation energies of seven defects by up to 0.03 eV (about 1%) in a stack on Si that is 12 Å wide, and a Si vacancy's by 0.18 eV (about 5%) in one of 11 Å. The search for forms had one round unless the method says two, and it can miss a lower one, above all in a glass. After one round, a harder search put some charge over 0.1 eV lower in r²SCAN in 18 of 70 random defects, by 0.55 eV on average (19% of those formation energies) and up to 1.3. After two, a third round did so in 8 of 50 others, by 0.47 eV on average (23% of those formation energies) and up to 1.0. A state with fewer than two unpaired electrons had our DFT code's light search for lower electronic states, and its standard one lowered none of 180 such states. In 139 defects, VASP's r²SCAN levels on the same structures differed by 0.02 eV on average (0.8% of the first layer's HSE06 gap).", "notes": ["At a level outside the gap of 4H-SiC, one of the two charges would in time give its carrier to those bands. It stays at the defect here, since this thin cell's gap is wider or its own atoms hold it."], "conventions": "Edges, levels and orbitals count from each functional's own valence edge of 4H-SiC, where that layer comes nearest to the defect. A formation energy has the Fermi level there, and exchanges atoms with Si and graphite. A solid element has its r²SCAN structure, a dense k-mesh, and no spin unless it's Cr, Mn, Fe, Co or Ni. Atoms keep their numbers in the clean stack. The near atoms' places count from the defect's centre, with z across the layers. Each is at its periodic image nearest that, so a bond may cross the cell's edge. An IAO charge is an atom's charge in our DFT code's intrinsic atomic orbitals. A distortion includes any shift of whole layers against each other, which so small a cell can exaggerate.", "the_site_in_the_clean_stack_in_HSE06": {"atoms": [{"atom": "C68", "bonds_angstrom": ["Si 1.878", "Si 1.879", "Si 1.883", "Si 1.896"], "bond_angles_degrees": [109.1, 109.2, 109.4, 109.4, 109.7, 110.0], "iao_charge": -1.07}]}, "band_edges_eV": {"HSE06": {"4H-SiC": {"valence": 0.0, "conduction": 3.13}, "amorphous SiO₂": {"valence": -2.6, "conduction": 4.88}}, "HISS": {"4H-SiC": {"valence": 0.0, "conduction": 3.67}, "amorphous SiO₂": {"valence": -2.97, "conduction": 5.57}}, "TASK": {"4H-SiC": {"valence": 0.0, "conduction": 2.96}, "amorphous SiO₂": {"valence": -2.42, "conduction": 6.07}}, "r²SCAN": {"4H-SiC": {"valence": 0.0, "conduction": 2.6}, "amorphous SiO₂": {"valence": -2.16, "conduction": 4.2}}, "G₀W₀ from HSE06, in the bulk crystal, on HSE06's scale, with no like correction to the defect's levels": {"known_error": "G₀W₀'s edges aren't shown to be better than the hybrids'. It has no vertex terms or vibrations, its gap of Si is 1.41 eV, or 26% over the 1.12 measured at room temperature, and a start from r²SCAN made seven crystals' gaps 6 to 15% narrower.", "4H-SiC": {"valence": -0.68, "conduction": 3.01}}}, "lowest held charges as the Fermi level rises through the gap of 4H-SiC": {"HSE06": ["+1", "0"], "HISS": ["+1", "0"], "TASK": ["+1", "0"], "r²SCAN": ["+1", "0"]}, "charge_transition_levels": [{"charges": "+2/+1", "eV": {"HSE06": -0.12, "HISS": -0.01, "TASK": -0.35, "r²SCAN": -0.31}, "against 4H-SiC": {"under the valence edge": ["HSE06", "HISS", "TASK", "r²SCAN"]}, "in_HSE06": {"both_charges_can_be_the_lowest": true, "mass_weighted_distortion_angstrom_root_u": 1.1, "from the edges of 4H-SiC, eV": {"over_valence": -0.12, "under_conduction": 3.26}, "from the edges of amorphous SiO₂, eV": {"over_valence": 2.47, "under_conduction": 5.0}, "at the fixed atoms of charge +2": {"vertical_level_eV": 0.21, "relaxation_energy_eV": 0.34}, "at the fixed atoms of charge +1": {"vertical_level_eV": -0.4, "relaxation_energy_eV": 0.28}, "eV in a cell of twice the area": -0.15}}, {"charges": "+1/0", "eV": {"HSE06": 0.3, "HISS": 0.45, "TASK": 0.07, "r²SCAN": 0.07}, "against 4H-SiC": {"in the gap": ["HSE06", "HISS", "TASK", "r²SCAN"]}, "in_HSE06": {"both_charges_can_be_the_lowest": true, "mass_weighted_distortion_angstrom_root_u": 1.1, "from the edges of 4H-SiC, eV": {"over_valence": 0.3, "under_conduction": 2.83}, "from the edges of amorphous SiO₂, eV": {"over_valence": 2.9, "under_conduction": 4.58}, "at the fixed atoms of charge +1": {"vertical_level_eV": 0.69, "relaxation_energy_eV": 0.39}, "at the fixed atoms of charge 0": {"vertical_level_eV": -0.03, "relaxation_energy_eV": 0.33}, "eV in a cell of twice the area": 0.29}}], "U = E(q+1) + E(q−1) − 2E(q), in eV, by q": {"+1": {"HSE06": 0.43, "HISS": 0.46, "TASK": 0.41, "r²SCAN": 0.38}}, "charge_states": [{"charge": "+2", "formation_energy_eV": {"HSE06": 4.05, "HISS": 3.93, "r²SCAN": 4.58}, "in_HSE06": {"net_spin_moment_mu_B": 2, "atoms": [{"atom": "Si252", "bonds_angstrom": {"Si67": 2.175, "Si77": 2.224, "Si57": 2.236, "Si89": 2.24}, "bond_angles_degrees": [107.1, 107.9, 108.4, 110.6, 110.8, 111.8], "iao_charge": 0.01}], "new_bonds_angstrom": {"Si57–Si252": 2.24, "Si67–Si252": 2.18, "Si77–Si252": 2.22, "Si89–Si252": 2.24}, "largest_move_of_a_host_atom_angstrom": {"within 5 Å": 0.35, "beyond": 0.06}, "hirshfeld_spins": {"Si252": 0.44, "Si57": 0.13, "Si89": 0.13, "Si77": 0.11}, "hyperfine_couplings_MHz": [{"atom": "Si252", "isotope": "Si-29", "isotropic": 0.2, "principal_values": [-24.8, -22.7, 48.2]}, {"atom": "Si57", "isotope": "Si-29", "isotropic": 9.8, "principal_values": [-9.9, 19.6, 19.7]}, {"atom": "C36", "isotope": "C-13", "isotropic": 7.1, "principal_values": [0.9, 2.1, 18.4]}, {"atom": "Si89", "isotope": "Si-29", "isotropic": 7.7, "principal_values": [-12.0, 17.4, 17.6]}], "localised_orbitals": [{"eV": 0.05, "spin": "down", "filling": 0.0, "share_on_the_near_atoms": 0.71, "largest_shares": {"Si252": 0.22, "Si77": 0.09, "C56": 0.06, "C82": 0.06}}, {"eV": 0.1, "spin": "down", "filling": 0.0, "share_on_the_near_atoms": 0.71, "largest_shares": {"Si252": 0.23, "Si57": 0.1, "C36": 0.08, "Si89": 0.07}}], "included_correction_for_periodic_images_eV": 0.2, "near_atoms_angstrom": {"Si252": [0.0, -0.04, -0.01], "Si77": [2.07, 0.77, -0.02], "Si67": [-0.02, -2.21, -0.01], "Si89": [-1.04, 0.77, 1.81], "Si57": [-1.04, 0.76, -1.82], "C82": [-2.7, -0.01, 1.54], "C88": [2.7, 0.0, 1.54], "C36": [0.02, -0.01, -3.11], "C100": [0.01, 0.0, 3.12], "C50": [-2.7, -0.01, -1.57], "C56": [2.71, 0.0, -1.58], "C90": [-0.91, 2.58, 1.56], "C74": [1.81, -2.59, -0.01], "C78": [1.81, 2.59, -0.02], "C58": [-0.91, 2.58, -1.6], "C86": [-0.92, -2.6, 1.57], "C54": [-0.93, -2.61, -1.59]}}, "change of HSE06's formation energy in a cell of twice the area, eV": 0.03, "higher_forms_without_the_electronic_search": {"HSE06": [{"eV_higher": 0.14, "net_spin_moment_mu_B": 0, "new_bonds_angstrom": {"Si57–Si252": 2.31, "Si67–Si252": 2.17, "Si77–Si252": 2.23, "Si89–Si252": 2.17}}], "r²SCAN": [{"eV_higher": 0.13, "net_spin_moment_mu_B": 0, "new_bonds_angstrom": {"Si57–Si252": 2.2, "Si67–Si252": 2.17, "Si77–Si252": 2.23, "Si89–Si252": 2.18}}]}}, {"charge": "+1", "formation_energy_eV": {"HSE06": 3.92, "HISS": 3.92, "r²SCAN": 4.27}, "in_HSE06": {"net_spin_moment_mu_B": 1, "atoms": [{"atom": "Si252", "bonds_angstrom": {"Si89": 2.16, "Si67": 2.172, "Si77": 2.198, "Si57": 2.219}, "bond_angles_degrees": [104.4, 109.1, 110.0, 110.9, 111.1, 111.1], "iao_charge": -0.11}], "new_bonds_angstrom": {"Si57–Si252": 2.22, "Si67–Si252": 2.17, "Si77–Si252": 2.2, "Si89–Si252": 2.16}, "largest_move_of_a_host_atom_angstrom": {"within 5 Å": 0.32, "beyond": 0.07}, "hirshfeld_spins": {"Si252": 0.23, "Si57": 0.12, "Si77": 0.08, "C50": 0.08}, "hyperfine_couplings_MHz": [{"atom": "Si252", "isotope": "Si-29", "isotropic": -3.1, "principal_values": [-102.7, 45.0, 48.2]}, {"atom": "Si57", "isotope": "Si-29", "isotropic": -4.9, "principal_values": [-46.7, 15.4, 16.5]}, {"atom": "C50", "isotope": "C-13", "isotropic": 21.1, "principal_values": [11.2, 11.4, 40.7]}, {"atom": "C88", "isotope": "C-13", "isotropic": 19.8, "principal_values": [10.4, 10.5, 38.6]}], "localised_orbitals": [{"eV": -0.3, "spin": "down", "filling": 1.0, "share_on_the_near_atoms": 0.58, "largest_shares": {"Si252": 0.16, "Si89": 0.07, "C82": 0.06, "C100": 0.06}}, {"eV": 0.5, "spin": "down", "filling": 0.0, "share_on_the_near_atoms": 0.74, "largest_shares": {"Si252": 0.23, "Si57": 0.11, "Si77": 0.08, "C50": 0.07}}], "included_correction_for_periodic_images_eV": 0.05, "near_atoms_angstrom": {"Si252": [-0.01, -0.02, 0.03], "Si89": [-1.03, 0.73, 1.78], "Si77": [2.05, 0.75, -0.07], "Si57": [-0.98, 0.74, -1.81], "Si67": [-0.02, -2.19, 0.0], "C88": [2.68, 0.0, 1.52], "C50": [-2.67, -0.01, -1.56], "C36": [0.03, 0.0, -3.14], "C82": [-2.73, 0.0, 1.57], "C78": [1.82, 2.58, -0.03], "C100": [-0.01, 0.0, 3.16], "C74": [1.81, -2.59, -0.01], "C58": [-0.89, 2.57, -1.6], "C90": [-0.92, 2.58, 1.58], "C86": [-0.93, -2.6, 1.57], "C56": [2.74, 0.0, -1.61], "C54": [-0.92, -2.61, -1.59]}}, "change of HSE06's formation energy in a cell of twice the area, eV": 0.0}, {"charge": "0", "formation_energy_eV": {"HSE06": 4.22, "HISS": 4.37, "r²SCAN": 4.34}, "in_HSE06": {"net_spin_moment_mu_B": 0, "atoms": [{"atom": "Si252", "bonds_angstrom": {"Si89": 2.149, "Si57": 2.149, "Si77": 2.149, "Si67": 2.168}, "bond_angles_degrees": [108.8, 109.1, 109.5, 109.6, 109.9, 109.9], "iao_charge": -0.26}], "new_bonds_angstrom": {"Si57–Si252": 2.15, "Si67–Si252": 2.17, "Si77–Si252": 2.15, "Si89–Si252": 2.15}, "largest_move_of_a_host_atom_angstrom": {"within 5 Å": 0.27, "beyond": 0.09}, "localised_orbitals": [{"eV": -0.01, "spin": "both", "filling": 1.0, "share_on_the_near_atoms": 0.69, "largest_shares": {"Si252": 0.19, "Si67": 0.11, "C54": 0.06, "C86": 0.06}}, {"eV": 0.1, "spin": "both", "filling": 1.0, "share_on_the_near_atoms": 0.67, "largest_shares": {"Si252": 0.19, "Si89": 0.09, "Si57": 0.07, "C36": 0.07}}, {"eV": 0.16, "spin": "both", "filling": 1.0, "share_on_the_near_atoms": 0.66, "largest_shares": {"Si252": 0.18, "Si77": 0.08, "C88": 0.06, "Si57": 0.05}}], "included_correction_for_periodic_images_eV": 0.0, "near_atoms_angstrom": {"Si252": [0.0, 0.0, 0.0], "Si89": [-1.01, 0.71, 1.76], "Si57": [-1.0, 0.71, -1.76], "Si77": [2.03, 0.71, -0.02], "Si67": [-0.01, -2.17, -0.01], "C82": [-2.72, 0.0, 1.57], "C88": [2.74, 0.0, 1.55], "C36": [0.01, 0.0, -3.15], "C90": [-0.91, 2.58, 1.57], "C50": [-2.72, -0.01, -1.6], "C78": [1.83, 2.58, -0.02], "C100": [0.0, 0.0, 3.16], "C74": [1.82, -2.6, -0.01], "C86": [-0.92, -2.6, 1.57], "C56": [2.74, 0.0, -1.6], "C58": [-0.91, 2.58, -1.62], "C54": [-0.92, -2.61, -1.59]}}, "change of HSE06's formation energy in a cell of twice the area, eV": -0.01}], "to_add_to_HSE06's_formation_energies_eV": {"with Si from 4H-SiC that is in equilibrium with the element C": 0.55, "with C from 4H-SiC that is in equilibrium with the element Si": -0.55}, "HSE06's levels beyond that range, without the electronic search, eV": {"+3/+2": -0.61}, "charges_tried_and_not_held": {"r²SCAN": {"+4": "a hole lay in the stack's own filled states, wholly or in part", "+3": "a hole lay in the stack's own filled states, wholly or in part"}}, "agreement_of_the_functionals": {"formation_energies_of_one_sign": "3 of 3"}, "run_times": ["r²SCAN relaxation in our DFT code, 21 runs (251 atoms): 35 to 1,647 s each on 16 vCPUs (AMD EPYC, Intel Xeon).", "search of the defect's forms with the learned potential PET-MAD, 2 runs (251 atoms): 284 to 366 s each on 16 vCPUs (AMD EPYC).", "r²SCAN single point with a search for lower states in our DFT code, 4 runs (251 atoms): 76 to 441 s each on 16 vCPUs (AMD EPYC, Intel Xeon).", "r²SCAN rough single points on the proposed forms in our DFT code, 2 runs (251 atoms): 79 to 86 s each on 16 vCPUs (Intel Xeon).", "relaxations with a learned potential, and not DFT, 6 runs (251 atoms): 6 to 12 s each on one shared H100.", "HSE06 relaxation in our DFT code, 6 runs (251 atoms): 202 to 1,537 s each on 16 vCPUs (AMD EPYC, Intel Xeon, Intel Xeon 6975P-C, Intel Xeon Platinum 8488C).", "HSE06 single point with a search for lower states in our DFT code (251 atoms): 25 s on one H200.", "HSE06 single point with a search for lower states in our DFT code, 3 runs (251 atoms): 661 to 1,793 s each on 16 vCPUs (AMD EPYC, Intel Xeon).", "HISS single point with a search for lower states in our DFT code, 3 runs (251 atoms): 48 to 70 s each on one H100.", "HISS single point with a search for lower states in our DFT code (251 atoms): 45 s on one H200.", "TASK single point with a search for lower states in our DFT code, 3 runs (251 atoms): 11 to 19 s each on one H100.", "TASK single point with a search for lower states in our DFT code (251 atoms): 71 s on 16 vCPUs (AMD EPYC).", "HSE06 single point with a search for lower states in our DFT code, 4 runs (251 atoms): 27 to 99 s each on one H100.", "HSE06 relaxation in our DFT code (502 atoms): 31 s on one H200.", "HSE06 relaxation in our DFT code, 3 runs (502 atoms): 24 to 62 s each on one H100."]}